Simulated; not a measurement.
{"formula": "FeGeIrO6", "space_group": "P-31c", "property": "Mössbauer parameters", "of": {"nucleus": "193Ir"}, "method": {"name": "r²SCAN", "program": "dft", "known_error": "These runs use the DFT code's usual PAW data, as the ground state did."}, "notes": ["The hyperfine field rests on the calculated magnetic order, leaves out its orbital and dipolar parts, which can be as large, and isn't given as a value. It has hardly been tested at this nucleus, and may be several times off.", "Spin–orbit coupling is left out, which can move the gradients at and beside Ir. In our tests it moved some heavy elements' by next to nothing, and Bi's in Bi₂Se₃ by over half.", "The gradients are those of the magnetic state, whose order, uneven filling of the orbitals or slight distortion can give a site a gradient or an asymmetry that the structure's symmetry forbids.", "The gradient at Ir depends on how its open d shell is filled, which spin–orbit coupling, left out here, can change. In our tests on four salts of Fe with nearly degenerate d orbitals, the splittings were mostly 1.6 to 3 times too large.", "The remaining notes are on the crystal's structure and ground state.", "The magnetic orders were compared without spin–orbit coupling, which is strong on Ir, and can change which is lowest.", "r²SCAN+U can choose the wrong magnetic order, or give one to a crystal that really has none."], "caution": "The crystal's structure or ground state is in some doubt; see the notes after the results.", "structure": {"cell": {"a": 4.969, "c": 8.597}, "sites": [["Fe", "2b", 0, 0, 0], ["Ge", "2c", "1/3", "2/3", 0.25], ["Ir", "2d", "2/3", "1/3", 0.25], ["O", "12i", 0.0095, 0.3496, 0.131]], "relaxed_in": "r²SCAN+U (U = 2.5 eV on Fe)", "starting_structure": "a calculated one from the Alexandria database"}, "values": {"sites": {"Ir": {"isomer_shift_mm_per_s": -0.09, "quadrupole_splitting_mm_per_s": 1.05, "Vzz_1e21_V_per_m2": 6.79, "asymmetry": 0, "Vzz_axis": "along c", "contact_hyperfine_field_T": null}}}, "ground_state": {"method": "r²SCAN+U", "program": "dft", "energy_above_hull_meV_per_atom": 86, "magnetic_order": "ferrimagnetic"}, "notes_on_the_results": {"notes": ["The parameters are for atoms at rest. Velocities are for the γ ray of 73 keV. They are calculated without the U, on the structure and in the magnetic order that r²SCAN+U gave. The splitting has the sign of eQVzz, for the ground level's tabulated quadrupole moment Q of +751 mb (Stone, IAEA, INDC(NDS)-0833, 2021).", "At Ir the calculation gives a contact hyperfine field of +52.3 T, counted as positive along the crystal's net spin moment.", "By Löwdin's projections in the DFT code, Ir's d orbitals hold 6.79 electrons, and dxy + dx²−y² − (dxz + dyz)/2 − dz² is −0.08, with z along the axis of Vzz. These counts move charge from anions to cations, so they compare only between sites with like neighbours, and to about 0.03 electron. A positive imbalance makes Vzz more positive, but uneven p orbitals, which aren't counted, often outweigh it.", "The isomer shift is against Ir metal, from the density at the nucleus by a straight line that is fitted to the measured shifts of 7 sites. So few sites make the known error itself unsure, and five of them are complex ions, which we calculated in salts of our own choice.", "The remaining notes are on the crystal's structure and ground state.", "The Ir ions lie on a symmetry axis and, by a rough count from the net moment, may have their d level partly filled, and no run started from a Jahn–Teller distortion that alternates from ion to ion. So r²SCAN+U could have missed a gap that needs such a distortion, or an order of the orbitals or charges.", "The electrons with a U may settle in several states, and this is the lowest that a search found in this cell.", "The crystal comes out as a metal with its U, which suits insulators: a U favours moments, and an order of charges or orbitals that would open a gap can be missed.", "We don't give the band gap with spin–orbit coupling, which is in doubt."]}, "run_times": {"this_property": ["r²SCAN single point with electric field gradients (18 atoms, 1,296 k-points, spin-polarised): 91 s on 16 vCPUs (Intel Xeon).", "r²SCAN single point with electric field gradients on a coarser k-mesh as a check (18 atoms, 600 k-points, spin-polarised): 63 s on 4 vCPUs (Intel Xeon).", "r²SCAN single point (18 atoms, 75 k-points, spin-polarised): 18 s on 4 vCPUs (AMD EPYC).", "r²SCAN single point, 2 runs (18 atoms, 600 k-points, spin-polarised): 30 to 36 s each on 16 vCPUs (AMD EPYC).", "Together these used 47 vCPU-minutes."]}}